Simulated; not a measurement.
{"formula": "La2SiO5", "space_group": "C2/c", "property": "point defect", "of": {"defect": "Cl on O's site", "site": ["O", "4e", 0, 0.248, 0.25]}, "method": {"name": "r²SCAN supercell at one k-point, searched from several starting structures in PBEsol, corrected for its size, and set against HSE06's band edges", "program": "VASP 6.6.1, with our DFT code for the band edges and the permittivity, and pydefect 0.10.1 for the correction"}, "notes": ["The remaining notes are on the crystal's structure and ground state.", "The gap in r²SCAN is typically 20 to 30% too narrow, by our tests."], "caution": "Some of these results are doubtful; see the notes after them.", "values": {"host_band_gap_eV": 5.57, "stable_charges": [1, 0], "further_charges_may_be_stable": true, "transition_levels": [{"charges": "+1/0", "above_valence_band_eV": null, "below_conduction_band_eV": null}], "formation_energy_with_fermi_level_at_valence_band_top_eV": {"+1": -2.33, "0": null}, "formation_energy_with_fermi_level_in_mid_gap_eV": 0.46, "growth_for_these_energies": {"favours_the_defect": "most", "chemical_potentials_from_elements_at_0_K_eV": {"Cl": -3.78, "O": -4.89}, "in_equilibrium_with": ["the phases into which the crystal would decompose, in its place", "solid La₄SiO₈ (structure by analogy)", "solid La₂Si₂O₇ from the Materials Project", "solid LaSi₂ from the Materials Project", "solid La₃Si₂O₈Cl from the Materials Project"]}, "unpaired_electrons": {"+1": 0, "0": 1}}, "structure": {"cell": {"a": 11.433, "b": 11.853, "c": 11.655, "beta": 98.8}, "sites": [["La", "8f", 0.0253, 0.1383, 0.4294], ["La", "8f", 0.1411, 0.3571, 0.9302], ["La", "8f", 0.1915, 0.3327, 0.2575], ["Si", "4e", 0, 0.8725, 0.25], ["Si", "8f", 0.1683, 0.4023, 0.5595], ["O", "4e", 0, 0.248, 0.25], ["O", "8f", 0.0217, 0.0514, 0.637], ["O", "8f", 0.0595, 0.3123, 0.5389], ["O", "8f", 0.1155, 0.2077, 0.7898], ["O", "8f", 0.1293, 0.4818, 0.1197], ["O", "8f", 0.1659, 0.22, 0.0767], ["O", "8f", 0.2047, 0.4439, 0.4344], ["O", "8f", 0.2159, 0.1567, 0.3661]], "relaxed_in": "r²SCAN", "starting_structure": "a calculated one from the Materials Project"}, "ground_state": {"method": "r²SCAN", "program": "our DFT code", "energy_above_hull_meV_per_atom": 76, "magnetic_order": "none"}, "notes_on_the_results": {"notes": ["Charges from +1 to −1 were calculated, in a supercell of 96 atoms whose images lie 11.4 Å apart. There, at one mean-value k-point, away from Γ, VASP relaxed twelve defect structures with PBEsol, and then, with r²SCAN, the best at each charge that the defect held. A relaxation stops, often at its first step in the second functional, once it is predicted to gain under 4 meV more in the first or 8 meV in the second, and that gain is counted. One that runs out of steps may have up to 50 meV left. The size correction (after Kumagai and Oba) uses a static permittivity of 11.6 to 15.0 by axis. Of three sites it is on the one that is lowest at a charge of +1, by 0.94 and 1.23 eV in PBEsol. Its other charges were started only there, and on another site its levels may differ. Of the eight sites that O has, only three were calculated.", "Aligned by the mean electrostatic potential, HSE06's valence-band top lies 0.71 eV below r²SCAN's, and its conduction-band bottom 0.34 eV above r²SCAN's, whose gap is 4.51 eV with the supercell's settings. Unless it is said below, a deep level stays put while those edges move, so its depth changes by that edge's shift.", "It isn't known whether the defect can turn negative.", "At a charge of +1, it has 4 La at 2.72 to 2.93 Å and 6 O at 2.97 to 3.23 Å, where O had 4 La at 2.40 to 2.44 Å and 4 O at 2.84 to 2.99 Å, and lies 0.6 Å off the site. At a charge of 0 the defect has the localised electron. It is shared by two La, which close from 5.00 to 4.70 Å and hold 31% and 29% of its orbital.", "These energies put the crystal 42 meV per atom above its competing phases of other formulas, so it is taken as level with them, which narrows the chemical potentials' range or fixes them.", "The following capture's numbers are only for information, and aren't settled, since the energy of one of its two charges isn't. At a charge of 0 the defect can capture a hole from the valence-band top, which frees 4.84 eV. The atoms then move, by 5.3 amu^½ Å in mass-weighted distance, and give 0.88 eV to phonons, so the emission peaks at 3.95 eV. Of that relaxation, 0.30 eV is the correction for the cell's size, mostly for the ions' polarisation beyond it. The motion and its forces are only those within the cell. By the forces that set off that motion, the phonons' mean energy is 47 meV, and so the Huang–Rhys factor is 19. That makes the band 0.48 eV wide at half its height in the cold, and 0.57 eV at 300 K. The two states' parabolas cross 4.4 eV up, which is the classical barrier to capture without light. Any error in HSE06's gap passes into these energies.", "Much of the conduction-band bottom lies on La, whose 4f levels r²SCAN misplaces, so the defect's levels are less sure than usual. At a charge of −1 the extra electrons spread widely from each of the search's usual starting structures that settled in PBEsol, whose conduction band lies too low. A DX centre isn't ruled out.", "At a charge of 0 the electron settles on La, whose empty 4f levels r²SCAN puts too low, so that charge's energy and levels aren't settled.", "These numbers aren't settled, and are only for information. With the Fermi level at the valence-band top, the formation energy came out at 2.51 eV at a charge of 0. A localised carrier's energy is from an orbital of the distorted cell without it, and moves with its band edge from r²SCAN to HSE06. Counted from the valence-band top, the runs put the level (+1/0) at 4.84 eV.", "Cl₂ and O₂ are taken as no richer than at 1000 K and 1 bar, and all else is at 0 K. With the Fermi level less than 2.33 eV above the valence-band top its energy is below zero, so it would form until it had pushed the Fermi level back.", "Only the nearest neighbours are listed, so longer bonds may be left out. HSE06 often makes so wide a gap too narrow, by a few tenths of an eV or, in the widest, by over 2 eV, so levels may lie further from one edge or both than is given, and one just inside the true gap may be missed. The edges' error also passes into the formation energies of charged states, and of those with a shallow or localised carrier.", "The remaining notes are on the crystal's structure and ground state.", "The crystal lies 76 meV per atom above another structure of this formula, one from the Materials Project in space group P2_1/c."], "on_the_method": {"known_error": "Twenty donors' levels were 0.15 eV from measured ones on average, but the seven deeper than 0.1 eV were 0.4 off and the worst 1.4; formation energies were 0.5 eV off for Schottky and Frenkel pairs, nearly all in halides, and a like calculation of neutral oxygen vacancies was 0.8 eV off."}}, "run_times": {"this_property": ["Our DFT code, r²SCAN single point (48 atoms, 16 k-points): 11 s on 16 vCPUs (AMD EPYC).", "Our DFT code, HSE06 single point (48 atoms, 8 k-points): 3.7 min on 32 vCPUs (AMD EPYC).", "Our DFT code, r²SCAN single point with band energies (48 atoms, 30 k-points, bands at 4 k-points): 18 s on 16 vCPUs (AMD EPYC).", "Our DFT code, r²SCAN DFPT Γ-point phonons, permittivity and Born charges with their ground state (48 atoms, 16 k-points, further k-points of its own for the field's response): 2.8 min on 16 vCPUs (AMD EPYC).", "pydefect, finite-size charge corrections, 17 runs: 2 to 4 s each on 4 vCPUs (AMD EPYC), summing to 44 s.", "Its runs, timed or not, include those on the perfect crystal, and any on an element, but not those behind its hull of competing phases."]}}